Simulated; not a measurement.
{"formula": "Ba2RhPt3Bi4", "space_group": "P-4m2", "property": "Bader charges", "method": {"name": "r²SCAN+rVV10, with Bader's analysis of the density", "program": "our DFT code", "known_error": "In our tests on over 100 crystals, our DFT code's and VASP's mean charges of an element differed by 0.01 e in the median, and by about 0.3 e at most, in perchlorates, where our DFT code's match a calculation with all the electrons."}, "notes": ["Sites are numbered by element in the order of the structure's list, and are given only where an element's atoms differ by 0.05 e or more.", "A Bader charge is not an oxidation state: in a salt it's usually smaller, and in an alloy it also counts how the atoms share the space.", "Our own script averages the atoms' charges, and gives any maximum of the density on a bond between two like atoms of a non-metal or metalloid to those atoms.", "Electrons between the atoms, as in an electride, count as an atom's unless the density has a maximum there.", "The values leave out spin–orbit coupling."], "structure": {"cell": {"a": 4.903, "c": 10.718}, "sites": [["Ba", "2g", 0, 0.5, 0.2429], ["Rh", "1a", 0, 0, 0], ["Pt", "1b", 0.5, 0.5, 0], ["Pt", "2g", 0, 0.5, 0.6245], ["Bi", "1c", 0.5, 0.5, 0.5], ["Bi", "1d", 0, 0, 0.5], ["Bi", "2g", 0, 0.5, 0.8823]], "relaxed_in": "r²SCAN+rVV10", "starting_structure": "a calculated one from the Alexandria database"}, "values": {"mean_charges_e": {"Ba": 1.31, "Rh": -0.58, "Pt": -1.02, "Bi": 0.26}, "charges_of_unlike_sites_e": {"Pt1": -0.92, "Pt2": -1.07, "Bi1": 0.3, "Bi2": 0.29, "Bi3": 0.22}, "mean_basin_volumes_Å3": {"Ba": 26.4, "Rh": 23.0, "Pt": 26.7, "Bi": 25.5}}, "ground_state": {"method": "r²SCAN+rVV10", "program": "our DFT code", "energy_above_hull_meV_per_atom": 22, "magnetic_order": "none"}, "run_times": {"this_property": ["Our DFT code, r²SCAN+rVV10 single point with Bader charges (10 atoms, 384 k-points): 51 s on 4 vCPUs (AMD EPYC)."]}}